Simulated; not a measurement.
{"formula": "Ba3V2O8", "space_group": "R-3m", "property": "an insulator's quasiparticle gap, as photoemission measures it", "method": {"name": "G₀W₀, starting from the crystal as relaxed in r²SCAN", "program": "dft", "settings": {"start": "HSE06"}, "as_run": ["G₀W₀ from HSE06, by the DFT code, on the structure that r²SCAN relaxed in the DFT code, with the screening's full dependence on frequency and without spin–orbit coupling or phonons."], "by_quantity": ["band gap, least direct gap: G₀W₀ from HSE06"], "in_general": "One step of many-body perturbation theory corrects a starting functional's band edges for screened exchange and correlation. Excitons, phonons and spin–orbit coupling, which usually lower absorption edges, are left out. Started from r²SCAN it averaged 0.1 eV above 24 simple solids' measured gaps, and started from HSE06 0.3, scattering by 0.2. Those tests extrapolated the basis, where this calculation takes the DFT code's correction for it, and their errors needn't hold where compact d or f levels form a band edge. The DFT code calculates the quasiparticle levels. Our own scripts extrapolate them in k-points, apply the DFT code's correction for the incomplete basis, interpolate the corrections onto the crystal's denser bands, and for heavy atoms may estimate spin–orbit coupling from its effect in r²SCAN."}, "notes": ["G₀W₀ from HSE06, by the DFT code, on the structure that r²SCAN relaxed in the DFT code, with the screening's full dependence on frequency and without spin–orbit coupling or phonons."], "caution": "Some of these results are doubtful; see the notes after them.", "structure": {"cell": {"a": 5.79, "c": 21.344}, "sites": [["Ba", "3a", 0, 0, 0], ["Ba", "6c", 0, 0, 0.2051], ["V", "6c", 0, 0, 0.4072], ["O", "6c", 0, 0, 0.3276], ["O", "18h", 0.161, 0.839, 0.5657]], "relaxed_in": "r²SCAN", "starting_structure": "a measured one from the Crystallography Open Database"}, "values": {"band_gap_by_G₀W₀_from_HSE06_in_eV": 6.24, "least_direct_gap_by_G₀W₀_from_HSE06_in_eV": 6.43, "excess_of_the_least_direct_gap_over_the_band_gap_by_G₀W₀_from_HSE06_in_eV": 0.19}, "notes_on_the_results": {"notes": ["Band gap by G₀W₀: 6.24 eV, indirect, from the zone-boundary point k = (0, 0, 1.5) to the zone-boundary point k = (0.5, 0, 0.5). The least direct gap is 6.43 eV, at the zone-boundary point k = (0.5, 0, 0.5). Here k is in the reciprocal axes of the conventional cell.", "In HSE06, G₀W₀'s two edge states lie 5.38 eV apart. With bare exact exchange in place of HSE06's exchange and correlation they would lie 15.9 eV apart, so screening takes back 9.7 eV. The quasiparticles' weights Z are 0.78 at the top and 0.79 at the bottom.", "Convergence: 32 k-points, with the screening and the empty bands cut off at 100 eV, give an unconverged 6.51 eV between the final edge states. Extrapolating the mesh, from 16 and 32 points, changes that by −0.01 eV. The DFT code's own correction for the incomplete basis, taken from two further runs on that finer mesh, one without it and one with it and with the program's own choice of bands and screening cutoff, changes those states' separation by −0.26 eV. The numerical error is about ±0.25 eV, mostly from the basis. That error's share from the basis isn't measured for this crystal, but is taken as 40% of the correction, and at least 0.25 eV.", "The compact d levels of V converge very slowly with the basis in GW, so where they form a band edge, the gap rests on the DFT code's correction for that basis, and may be off by a few tenths of an eV. But its accuracy isn't established for V, where the error may be larger. Spin–orbit coupling changes r²SCAN's gap by under 0.02 eV."], "on_the_method": {"caveats": ["The compact d levels of V converge very slowly with the basis in GW, so where they form a band edge, the gap rests on the DFT code's correction for that basis, and may be off by a few tenths of an eV. But its accuracy isn't established for V, where the error may be larger.", "The numerical error is about ±0.25 eV, mostly from the basis. That error's share from the basis isn't measured for this crystal, but is taken as 40% of the correction, and at least 0.25 eV."], "uncertainty_of_the_calculation": {"band gap": "0.25 eV"}}}, "run_times": {"this_calculation": ["G₀W₀@HSE06 quasiparticle energies with their ground state (13 atoms, 16 k-points, 521 bands, 100 eV screening cutoff): 50 s on 4 vCPUs (AMD EPYC).", "G₀W₀@HSE06 quasiparticle energies with their ground state (13 atoms, 32 k-points, 521 bands, 100 eV screening cutoff): 36 s on 16 vCPUs (AMD EPYC).", "G₀W₀@HSE06 quasiparticle energies without the basis correction, with their ground state (13 atoms, 32 k-points, 521 bands, 100 eV screening cutoff): 1.8 min on 4 vCPUs (Intel Xeon).", "G₀W₀@HSE06 quasiparticle energies with the basis correction, with their ground state (13 atoms, 32 k-points, 340 bands, 100 eV screening cutoff): 87 s on 4 vCPUs (Intel Xeon).", "r²SCAN single point with band energies (13 atoms, 4×4×4 k-mesh, bands at 4 k-points): 6 s on 4 vCPUs (AMD EPYC).", "r²SCAN+SOC single point with band energies (13 atoms, 4×4×4 k-mesh, with a search for the band edges over many further k-points): 6 s on 16 vCPUs (AMD EPYC).", "Together these used 28 vCPU-minutes."]}}